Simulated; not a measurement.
{"formula": "WRhPt2", "space_group": "I-4m2", "property": "Bader charges", "method": {"name": "r²SCAN, with Bader's analysis of the density", "program": "our DFT code", "known_error": "In our tests on over 100 crystals, our DFT code's and VASP's mean charges of an element differed by 0.01 e in the median, and by about 0.3 e at most, in perchlorates, where our DFT code's match a calculation with all the electrons."}, "notes": ["A Bader charge is not an oxidation state: in a salt it's usually smaller, and in an alloy it also counts how the atoms share the space.", "Our own script averages the atoms' charges, and gives any maximum of the density on a bond between two like atoms of a non-metal or metalloid to those atoms.", "Electrons between the atoms, as in an electride, count as an atom's unless the density has a maximum there.", "The values leave out spin–orbit coupling."], "structure": {"cell": {"a": 3.898, "c": 7.808}, "sites": [["W", "2a", 0, 0, 0], ["Rh", "2c", 0, 0.5, 0.25], ["Pt", "2b", 0, 0, 0.5], ["Pt", "2d", 0, 0.5, 0.75]], "relaxed_in": "r²SCAN", "starting_structure": "a calculated one from the Alexandria database"}, "values": {"mean_charges_e": {"W": 1.3, "Rh": -0.16, "Pt": -0.57}, "mean_basin_volumes_Å3": {"W": 12.9, "Rh": 14.1, "Pt": 16.2}}, "ground_state": {"method": "r²SCAN", "program": "our DFT code", "energy_above_hull_meV_per_atom": 27, "magnetic_order": "none"}, "notes_on_the_results": {"notes": ["The remaining notes are on the crystal's structure and ground state.", "Another structure of this formula, one from Alexandria in space group Pmmn, lies 27 meV per atom below the crystal."]}, "run_times": {"this_property": ["Our DFT code, r²SCAN single point with Bader charges (4 atoms, 3,456 k-points): 28 s on 4 vCPUs (Intel Xeon)."]}}